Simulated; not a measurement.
{"formula": "Sr2NiPt4Sn3", "space_group": "P-4m2", "property": "Bader charges", "method": {"name": "r²SCAN, with Bader's analysis of the density", "program": "our DFT code", "known_error": "In our tests on over 100 crystals, our DFT code's and VASP's mean charges of an element differed by 0.01 e in the median, and by about 0.3 e at most, in perchlorates, where our DFT code's match a calculation with all the electrons."}, "notes": ["Sites are numbered by element in the order of the structure's list, and are given only where an element's atoms differ by 0.05 e or more.", "A Bader charge is not an oxidation state: in a salt it's usually smaller, and in an alloy it also counts how the atoms share the space.", "Our own script averages the atoms' charges, and gives any maximum of the density on a bond between two like atoms of a non-metal or metalloid to those atoms.", "Electrons between the atoms, as in an electride, count as an atom's unless the density has a maximum there.", "The values leave out spin–orbit coupling.", "The remaining notes are on the crystal's structure and ground state.", "r²SCAN can give a metal moments that are too large, or that the real one lacks, and can choose the wrong order."], "caution": "The crystal's structure or ground state is in some doubt; see the notes after the results.", "values": {"mean_charges_e": {"Sr": 1.45, "Ni": 0.16, "Pt": -1.18, "Sn": 0.56}, "charges_of_unlike_sites_e": {"Pt1": -1.02, "Pt2": -1.01, "Pt3": -1.34}, "mean_basin_volumes_Å3": {"Sr": 18.7, "Ni": 15.3, "Pt": 26.5, "Sn": 20.4}}, "structure": {"cell": {"a": 4.528, "c": 10.728}, "sites": [["Sr", "2g", 0, 0.5, 0.2435], ["Ni", "1a", 0, 0, 0], ["Pt", "1c", 0.5, 0.5, 0.5], ["Pt", "1d", 0, 0, 0.5], ["Pt", "2g", 0, 0.5, 0.8761], ["Sn", "1b", 0.5, 0.5, 0], ["Sn", "2g", 0, 0.5, 0.6307]], "relaxed_in": "r²SCAN", "starting_structure": "a calculated one from the Alexandria database"}, "ground_state": {"method": "r²SCAN", "program": "our DFT code", "energy_above_hull_meV_per_atom": 89, "magnetic_order": "antiferromagnetic"}, "notes_on_the_results": {"notes": ["The remaining notes are on the crystal's structure and ground state.", "In its magnetic order, a distortion strains the crystal by up to 0.4% and shifts atoms by up to 0.05 Å, which is averaged out in the structure that is given."]}, "run_times": {"this_property": ["Our DFT code, r²SCAN single point with Bader charges (20 atoms, 256 k-points, spin-polarised): 3.1 min on 16 vCPUs (Intel Xeon)."]}}